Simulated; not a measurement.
{"material": "Im-3m Fe(100) on P6₃/mmc Ru₂B₃(10-12)", "family": "joints between two conductors", "design": {"substrate": "Ru2B3", "film": "Fe", "fit": 1}, "method": "One abrupt interface between two stoichiometric slabs in vacuum, at 0 K, with the film strained to the substrate. Indices are on the axes of each space group's standard setting. Each crystal was relaxed beforehand in r²SCAN+rVV10 in VASP. The learned potential PET-MAD ranked its faces and endings, and with D3 chose the arrangement, and but for magnetic metals and some other magnets set the film's thinning and inner displacements and each slab's far face, which DFT holds as they are. r²SCAN+rVV10 in our DFT code (PAW, 480 eV, dipole correction) relaxed up to 6 Å on each side of the interface, and the same atoms of each slab alone, for up to three pairs of endings. The values are those of the pair with the highest work of separation less the cost of its two cuts, which is the potential's less what the bare slabs gain in DFT.", "check_against_measurements": {"summary": "The works were compared with published values for 30 pairs. The 6 pairs of solid elements, whose values rest on estimated surface energies, were 0.27 J/m² off (root mean square), but the 24 of a metal on a carbide, nitride or boride, mostly measured as liquid drops and then raised by 28% (the median by which the solid metals' calculated surface energies exceed their liquids' measured surface tensions), were 1.3 J/m² too high on average, and their differences hardly beat predicting none (1.15 against 1.26 J/m²). The work functions of 41 faces, nearly all of elements, were 0.31 eV off, and 0.11 eV too low on average. Works between other compounds, and the distance, are unchecked. About a fifth of the library was added after this comparison: most of its magnets, ordered alloys and semimetals, every crystal of over 24 atoms, and those with Pr, Nd or a noble gas.", "properties": {"work of separation": {"bar": "missed, with an error in a change of 1.18 J/m², against a bar of 0.45 and 1.44 for predicting no change", "least_change_taken_as_resolved": "1.45 J/m²"}, "contact potential": {"bar": "missed, with an error in a change of 0.41 eV, against a bar of 0.30 and 0.82 for predicting no change", "least_change_taken_as_resolved": "0.45 eV"}}}, "warnings": ["Nothing tests how far the two crystals would react in time, or whether this interface could be grown. Other faces, endings or oxygen contents can give very different values."], "substrate": {"formula": "Ru2B3", "space_group": "P6_3/mmc", "lattice_lengths_A": [2.907, 2.907, 12.76], "face": "(10-12)", "cells_in_the_ending": 1, "outer_planes_before_relaxing": "RuB, RuB₂ at 0.7 Å, RuB₂ at 1.4 Å, RuB at 2.0 Å (the cut goes through a plane of Ru₂B, and leaves it partly filled, with RuB)", "on_the_relaxed_bare_face": "each element's outermost atom lies at a depth of 0.0 Å for Ru and 0.2 Å for B", "bare_work_function_eV": 5.02}, "film": {"formula": "Fe", "space_group": "Im-3m", "lattice_lengths_A": [2.855, 2.855, 2.855], "face": "(100)", "cells_in_the_ending": 1, "outer_planes_before_relaxing": "Fe, Fe at 1.4 Å, Fe at 2.9 Å", "note": "The lattice lengths are the unstrained crystal's, and the bare levels the strained film's.", "bare_work_function_eV": 3.89}, "fit": "5 cells of Fe(100) on 1 of Ru₂B₃(10-12), with [001] along [1-210], in 39.9 Å² and 95 atoms; the film is strained by +1.8% and −3.9% in the plane and +1.1% along its normal", "values": {"work_of_separation_J_per_m2": 4.35, "shortest_distance_across_A": 1.99, "contact_potential_eV": -1.13}, "standard_errors": {}, "definitions": {"work_of_separation_J_per_m2": "The energy to part the interface into two relaxed slabs, with the film still strained.", "shortest_distance_across_A": "The shortest distance between an atom of the substrate and one of the film.", "contact_potential_eV": "The film's work function less the substrate's, on the bare faces that join."}, "search": ["the learned potential PET-MAD, with D3's dispersion, relaxed 30 placings of 3 pairs of endings, and has a work of separation of 5.41 J/m² for this one", "Ru₂B₃ ends, before relaxing and in one cell of its face, in RuB, RuB₂ at 0.7 Å, RuB₂ at 1.4 Å, RuB at 2.0 Å (the cut goes through a plane of Ru₂B, and leaves it partly filled, with RuB)", "the potential has no spin, and was given Cr in place of Fe", "in the search, ferromagnetic Fe kept its bulk's structure throughout"], "other_endings": ["in the same DFT with Ru₂B₃ ending in RuB, RuB at 0.6 Å, RuB₂ at 1.2 Å, RuB₂ at 1.9 Å (the cut goes through a plane of RuB₂, and leaves it partly filled, with RuB), which ranks 0.21 J/m² behind: contact potential −1.36 eV and work of separation 4.14 J/m², with a bare work function of 5.24 eV for Ru₂B₃ and Fe–B nearest across (its joined cell's furthest atom, of Ru, moved 1.46 Å; less sure, for a rearranged joined cell and the start of a reaction or of mixing)", "in the same DFT with Ru₂B₃ ending in RuB₂, RuB₂ at 0.9 Å, RuB at 1.4 Å, RuB at 2.0 Å (the cut goes through a plane of RuB₃, and leaves it partly filled, with RuB₂), which ranks 0.46 J/m² behind: contact potential −1.20 eV and work of separation 3.94 J/m², with a bare work function of 5.09 eV for Ru₂B₃ and Fe–B nearest across (its joined cell's furthest atom, of B, moved 1.77 Å; less sure, for a rearranged joined cell and the start of a reaction or of mixing)"], "bonding": "shortest distance across 1.99 Å (Fe–B, the film's atom first); contacts within 1.17 times their covalent radii and 0.7 Å of both atoms' shortest: Fe–B 22.6 per nm² at 1.99–2.46 Å, Fe–Ru 27.6 per nm² at 2.55–2.83 Å", "structure": {"cell_A": [[2.907, 0.0, 0.0], [0.0, 13.718, 0.0], [0.0, 0.0, 38.4]], "symbols": "Ru B B Ru B B Ru B B Ru Ru B B Ru B B Ru B B Ru Ru B B Ru B B Ru B B Ru Ru B B Ru B B Ru B B Ru Ru B B Ru B B Ru B B Ru Fe Fe Fe Fe Fe Fe Fe Fe Fe Fe Fe Fe Fe Fe Fe Fe Fe Fe Fe Fe Fe Fe Fe Fe Fe Fe Fe Fe Fe Fe Fe Fe Fe Fe Fe Fe Fe Fe Fe Fe Fe Fe Fe Fe Fe", "substrate_atoms": 50, "positions_from_the_learned_potential_A": [[2.91, 11.2, 7.17], [1.45, 12.82, 7.26], [1.46, 3.02, 7.62], [0.0, 4.47, 7.89], [2.91, 9.17, 7.91], [1.45, 10.08, 8.22], [1.46, 0.86, 8.31], [0.0, 2.41, 8.39], [0.01, 6.46, 8.7], [1.45, 8.06, 9.04], [1.45, 12.0, 9.38], [0.0, 13.65, 9.61], [2.91, 3.83, 9.83], [1.46, 5.46, 10.11], [1.45, 9.96, 10.12], [2.91, 10.99, 10.62], [0.0, 1.83, 10.66], [1.45, 3.43, 10.89], [1.45, 7.37, 11.13], [2.91, 8.97, 11.42], [2.91, 12.91, 11.67], [1.45, 0.82, 11.93], [1.45, 4.76, 12.17], [0.0, 6.36, 12.44], [2.91, 10.89, 12.46], [1.45, 11.93, 12.95], [1.45, 2.73, 12.97], [0.0, 4.32, 13.25], [0.0, 8.27, 13.46], [1.45, 9.89, 13.71], [1.45, 0.15, 14.03], [2.91, 1.74, 14.34], [0.0, 5.63, 14.52], [1.46, 7.23, 14.72], [1.45, 11.86, 14.79], [2.91, 12.9, 15.34], [0.0, 3.64, 15.34], [1.46, 5.21, 15.6], [1.46, 9.16, 15.73], [2.91, 10.81, 15.98], [2.91, 1.11, 16.46], [1.45, 2.64, 16.85], [1.45, 6.53, 16.86], [0.0, 8.11, 16.93], [2.9, 12.91, 17.2], [1.45, 0.11, 17.88], [1.45, 4.57, 17.69], [0.0, 6.22, 17.96], [0.0, 9.82, 17.95], [1.45, 11.65, 18.14], [2.91, 5.17, 31.23], [1.45, 3.79, 29.79], [2.91, 5.17, 28.35], [1.45, 3.79, 26.9], [2.91, 5.17, 25.46], [1.45, 3.79, 24.01], [2.91, 5.17, 22.57], [1.45, 3.79, 21.13], [2.91, 5.17, 19.68], [2.91, 2.42, 31.23], [1.45, 1.05, 29.79], [2.91, 2.42, 28.35], [1.45, 1.05, 26.9], [2.91, 2.42, 25.46], [1.45, 1.05, 24.01], [2.91, 2.42, 22.57], [1.45, 1.05, 21.13], [2.91, 2.42, 19.68], [2.91, 13.4, 31.23], [1.45, 12.03, 29.79], [2.91, 13.4, 28.35], [1.45, 12.03, 26.9], [2.91, 13.4, 25.46], [1.45, 12.03, 24.01], [2.91, 13.4, 22.57], [1.45, 12.03, 21.13], [2.91, 13.4, 19.68], [2.91, 10.65, 31.23], [1.45, 9.28, 29.79], [2.91, 10.65, 28.35], [1.45, 9.28, 26.9], [2.91, 10.65, 25.46], [1.45, 9.28, 24.01], [2.91, 10.65, 22.57], [1.45, 9.28, 21.13], [2.91, 10.65, 19.68], [2.91, 7.91, 31.23], [1.45, 6.54, 29.79], [2.91, 7.91, 28.35], [1.45, 6.54, 26.9], [2.91, 7.91, 25.46], [1.45, 6.54, 24.01], [2.91, 7.91, 22.57], [1.45, 6.54, 21.13], [2.91, 7.91, 19.68]], "relaxed_positions_A": [[2.91, 11.2, 7.17], [1.45, 12.82, 7.26], [1.46, 3.02, 7.62], [0.0, 4.47, 7.89], [2.91, 9.17, 7.91], [1.45, 10.08, 8.22], [1.46, 0.86, 8.31], [0.0, 2.41, 8.39], [0.01, 6.46, 8.7], [1.45, 8.06, 9.04], [1.45, 12.0, 9.38], [0.0, 13.65, 9.61], [2.91, 3.83, 9.83], [1.46, 5.46, 10.11], [1.45, 9.96, 10.12], [2.91, 10.99, 10.62], [0.0, 1.83, 10.66], [1.45, 3.43, 10.89], [1.45, 7.37, 11.13], [2.91, 8.97, 11.42], [2.91, 12.91, 11.67], [1.45, 0.82, 11.93], [1.45, 4.76, 12.17], [0.0, 6.36, 12.44], [2.91, 10.89, 12.46], [1.45, 11.93, 12.95], [1.45, 2.73, 12.97], [0.0, 4.33, 13.26], [-0.0, 8.28, 13.47], [1.45, 9.9, 13.73], [1.45, 0.14, 14.01], [2.91, 1.74, 14.31], [-0.0, 5.65, 14.51], [1.45, 7.25, 14.72], [1.45, 11.83, 14.78], [2.91, 12.87, 15.3], [0.0, 3.65, 15.34], [1.45, 5.24, 15.58], [1.45, 9.21, 15.75], [2.91, 10.82, 16.02], [2.91, 1.07, 16.41], [1.45, 2.61, 16.91], [1.45, 6.59, 16.84], [-0.0, 8.18, 16.95], [2.91, 12.77, 17.13], [1.45, 0.07, 17.72], [1.45, 4.59, 17.63], [-0.0, 6.23, 17.86], [-0.0, 9.93, 18.05], [1.45, 11.65, 18.26], [2.91, 5.19, 31.18], [1.45, 3.82, 29.74], [2.91, 5.19, 28.29], [1.45, 3.82, 26.85], [2.91, 5.19, 25.41], [1.45, 3.79, 23.93], [2.91, 5.09, 22.44], [1.45, 3.72, 20.8], [2.91, 5.35, 19.66], [2.91, 2.44, 31.18], [1.45, 1.07, 29.74], [2.91, 2.44, 28.29], [1.45, 1.07, 26.85], [2.91, 2.44, 25.41], [1.45, 1.1, 23.93], [2.91, 2.45, 22.4], [1.45, 1.18, 20.81], [2.91, 2.48, 18.84], [2.91, 13.42, 31.18], [1.45, 12.05, 29.74], [2.91, 13.42, 28.29], [1.45, 12.05, 26.85], [2.91, 13.42, 25.41], [1.45, 12.11, 23.94], [2.91, 13.53, 22.42], [1.45, 12.15, 21.04], [2.91, 13.51, 19.42], [2.91, 10.68, 31.18], [1.45, 9.3, 29.74], [2.91, 10.68, 28.29], [1.45, 9.3, 26.85], [2.91, 10.68, 25.41], [1.45, 9.31, 23.99], [2.91, 10.74, 22.56], [1.45, 9.19, 21.27], [2.91, 10.46, 19.98], [2.91, 7.93, 31.18], [1.45, 6.56, 29.74], [2.91, 7.93, 28.29], [1.45, 6.56, 26.85], [2.91, 7.93, 25.41], [1.45, 6.49, 23.97], [2.91, 7.86, 22.62], [1.45, 6.56, 21.12], [2.91, 7.95, 19.51]], "largest_force_eV_per_A": 0.065}, "run_times": ["structure search with the learned potential PET-MAD and D3 (95 atoms): 159 s on 16 vCPUs (Intel Xeon).", "r²SCAN+rVV10 relaxation of a slab in our DFT code, 8 runs (45 to 95 atoms): 61 to 3,473 s each on 16 vCPUs (AMD EPYC).", "r²SCAN+rVV10 single point of a slab in our DFT code, 7 runs (45 to 95 atoms): 30 to 705 s each on 16 vCPUs (AMD EPYC, Intel Xeon)."]}